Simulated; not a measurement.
{"material": "Ni₂P on InAlAs₂(001)", "family": "metallic compounds on III–V and II–VI semiconductors", "design": {"semiconductor": "InAlAs2", "face": "(001)", "contact": "Ni2P"}, "name": "Ni₂P on InAlAs₂(001)", "semiconductor": "InAlAs2", "semiconductor_face": "(001)", "contact": "Ni2P", "contact_structure": "relaxed from COD 1537576", "contact_space_group": "P-62m", "spin": "none, so any magnetic order is left out", "terminating_element": null, "segregated_element": null, "method": "Periodic cells of alternating semiconductor and contact, each with two interfaces and its own orientation of the contact, which takes the strain. The learned potential PET-MAD chose each cell's endings and arrangement. Our DFT code then relaxed all but the semiconductor's middle in r²SCAN (PAW, 480 eV). A barrier joins r²SCAN's Fermi level to the bulk's HSE06 band edges through the electrostatic potential in that middle, with spin–orbit coupling in the valence edge. It and the interface energy are means of the cell's two interfaces. The interface energy is against the bulk semiconductor and the strained contact, whose strain energy is the learned potential's, at the chemical potentials given, which are in the middle of any range that is left free, and against the pure element for any added atoms. That with no reservoir has each cell at the potentials that favour it least, of those that the two crystals allow with the difference between the two mixed elements held as given. A relaxation has settled once its forces are under 0.12 eV/Å and the next step promises under 0.03 eV, or once they are under 0.35 eV/Å and two steps have gained under 0.03 eV.", "check_against_measurements": {"summary": "This method failed its comparison with measurements on such contacts. Against 47 published barriers of cleanly laid contacts on III–V crystals, nearly all pure metals and two on an antimony-covered face, it was 0.30 eV off (root mean square), and 0.19 eV too low on average. The difference between two contacts on one crystal was 0.22 eV off, which is worse than the 0.17 eV of predicting none, though the difference between two semiconductors under one metal did beat that. These compounds, the ordered alloys and interface energies are unchecked. So these values are this method's, and aren't known to be a real contact's.", "properties": {}}, "notes": ["arsenic's chemical potential is against its layers as r²SCAN relaxed them, which lie much further apart than in grey arsenic", "every interface is clean and at 0 K; the search lets the outer 3 to 4 Å of each crystal mix, which for a reactive metal can take up most or all of the contact, as that may be only 11 Å thick", "the search is short and can miss the lowest arrangement, and the barriers have no image lowering or band bending", "the k-mesh is shifted to leave out the zone's centre, so states at a band's very edge aren't sampled; a negative barrier means that the Fermi level lies in the band, and its size is rough", "VASP supplied the band edges' small steps from the k-mesh to the true extrema, and the spin–orbit shift", "the two mixed elements' chemical potentials differ as the energies of formation of InAs and AlAs do, or as nearly as the contact allows", "InAlAs₂ is an ordered crystal, which stands for the alloy with equal parts"], "caution": "Some of these results are doubtful; see the notes after them.", "electron_barrier_eV": 0.72, "hole_barrier_eV": 0.64, "hse06_band_gap_eV": 1.36, "interface_energy_J_per_m2": 0.85, "interface_energy_with_no_reservoir_J_per_m2": 1.08, "values_are": "means over the cells", "cells_without_a_result": 0, "barrier_standard_error_eV": 0.07, "barrier_standard_error_is": "from the 0.14 eV by which such a contact's cells usually scatter", "chemical_potentials_against_the_elements_eV": {"In": -0.37, "Al": -0.85, "As": -0.37, "Ni": -0.37, "P": -0.74}, "cells": [{"contact_face": "(0001)", "contact_strains_percent": [1.1, -2.7], "area_angstrom2": 86.3, "formula": "Al20As40In25Ni81P42", "electron_barrier_eV": 0.7, "hole_barrier_eV": 0.66, "interface_energy_J_per_m2": 0.82, "k_mesh": [6, 2, 1], "largest_force_eV_per_angstrom": 0.042, "relaxation_settled": true, "thickest_mixed_layer_angstrom": 0.0, "contact_atoms": 123, "contact_atoms_over_3.6_angstrom_from_the_semiconductors": 93, "structure_from_the_learned_potential": {"lattice_angstrom": [[4.156, 4.156, 0.0], [-12.467, 8.311, 0.0], [3.53, -3.573, 41.503]], "species": ["Ni", "Ni", "Ni", "Ni", "Ni", "Ni", "Ni", "Ni", "P", "Ni", "P", "P", "Ni", "Ni", "Ni", "Ni", "Ni", "P", "P", "Ni", "Ni", "P", "P", "P", "P", "Ni", "Ni", "In", "In", "In", "In", "In", "As", "As", "As", "As", "As", "Al", "Al", "Al", "Al", "Al", "As", "As", "As", "As", "As", "In", "In", "In", "In", "In", "As", "As", "As", "As", "As", "Al", "Al", "Al", "Al", "Al", "As", "As", "As", "As", "As", "In", "In", "In", "In", "In", "As", "As", "As", "As", "As", "Al", "Al", "Al", "Al", "Al", "As", "As", "As", "As", "As", "In", "In", "In", "In", "In", "As", "As", "As", "As", "As", "Al", "Al", "Al", "Al", "Al", "As", "As", "As", "As", "As", "In", "In", "In", "In", "In", "Ni", "P", "Ni", "P", "P", "P", "Ni", "P", "Ni", "P", "Ni", "Ni", "Ni", "Ni", "Ni", "Ni", "P", "P", "Ni", "Ni", "P", "Ni", "Ni", "Ni", "Ni", "Ni", "Ni", "Ni", "Ni", "Ni", "Ni", "Ni", "Ni", "Ni", "Ni", "Ni", "P", "P", "P", "P", "P", "P", "P", "P", "P", "Ni", "Ni", "Ni", "Ni", "Ni", "Ni", "Ni", "Ni", "Ni", "Ni", "Ni", "Ni", "Ni", "Ni", "Ni", "Ni", "Ni", "Ni", "P", "P", "P", "P", "P", "P", "P", "P", "P", "Ni", "Ni", "Ni", "Ni", "Ni", "Ni", "Ni", "Ni", "Ni", "Ni", "Ni", "Ni", "Ni", "Ni", "Ni", "Ni", "Ni", "Ni", "P", "P", "P", "P", "P", "P"], "cartesian_positions_angstrom": [[-8.206, 7.748, -14.128], [-7.226, 11.605, -14.123], [-3.083, 3.219, -14.093], [-2.806, 6.43, -14.101], [-9.943, 10.157, -14.109], [-0.352, 4.604, -14.071], [2.83, 4.951, -14.058], [-5.91, 6.062, -14.082], [-6.598, 9.343, -14.089], [-4.42, 8.682, -14.055], [0.312, 2.448, -14.052], [-5.305, 3.868, -14.056], [-5.511, 10.512, -12.629], [-0.763, 6.513, -12.554], [-4.175, 4.947, -12.554], [1.408, 3.518, -12.485], [-1.173, 2.812, -12.476], [1.221, 5.66, -12.445], [-7.54, 6.202, -12.489], [-8.025, 9.772, -12.514], [0.702, 1.039, -12.436], [-4.298, 7.102, -12.391], [-8.886, 11.761, -12.389], [-9.788, 8.49, -12.356], [-2.039, 4.768, -12.289], [-6.264, 7.986, -12.307], [-2.492, 8.377, -12.288], [1.963, 2.118, -10.329], [-6.309, 9.815, -10.312], [-1.959, 6.823, -10.245], [-6.201, 6.032, -10.182], [-1.972, 2.351, -10.092], [-8.373, 10.339, -8.703], [-4.058, 6.264, -8.652], [-8.38, 6.179, -8.652], [0.04, 6.305, -8.58], [0.061, 2.083, -8.494], [-8.362, 8.28, -7.306], [-4.115, 4.214, -7.233], [-4.176, 8.319, -7.247], [0.008, -0.076, -7.267], [0.029, 4.2, -7.219], [-10.4, 8.297, -5.91], [-6.225, 4.164, -5.918], [-6.276, 8.302, -5.93], [2.104, 4.157, -5.903], [-2.05, 4.171, -5.891], [-6.233, 10.389, -4.298], [-2.078, 6.233, -4.298], [-6.233, 6.233, -4.298], [-10.389, 10.389, -4.298], [-2.078, 2.078, -4.298], [-8.311, 6.233, -2.695], [0.0, 6.233, -2.695], [-4.156, 6.233, -2.695], [-8.311, 10.389, -2.695], [0.0, 2.078, -2.695], [-8.311, 8.311, -1.348], [-4.156, 4.156, -1.348], [-4.156, 8.311, -1.348], [0.0, 0.0, -1.348], [0.0, 4.156, -1.348], [-10.389, 8.311, 0.0], [-6.233, 4.156, 0.0], [-6.233, 8.311, 0.0], [2.078, 4.156, 0.0], [-2.078, 4.156, 0.0], [-6.233, 10.389, 1.603], [-2.078, 6.233, 1.603], [-6.233, 6.233, 1.603], [-10.389, 10.389, 1.603], [-2.078, 2.078, 1.603], [-8.311, 6.233, 3.206], [0.0, 6.233, 3.206], [-4.156, 6.233, 3.206], [-8.311, 10.389, 3.206], [0.0, 2.078, 3.206], [-8.311, 8.311, 4.554], [-4.156, 4.156, 4.554], [-4.156, 8.311, 4.554], [0.0, 0.0, 4.554], [0.0, 4.156, 4.554], [-10.384, 8.319, 5.9], [-6.238, 4.137, 5.907], [-6.227, 8.296, 5.909], [2.077, 4.16, 5.896], [-2.084, 4.144, 5.907], [-6.183, 10.393, 7.486], [-10.378, 10.403, 7.497], [-2.111, 2.066, 7.514], [-6.223, 6.211, 7.511], [-2.125, 6.215, 7.517], [-8.269, 10.41, 9.075], [-0.002, 2.09, 9.095], [-0.044, 6.202, 9.123], [-8.287, 6.23, 9.135], [-4.181, 6.17, 9.166], [-12.424, 8.328, 10.413], [-8.252, 8.354, 10.43], [-4.158, 8.28, 10.465], [-0.084, 4.137, 10.474], [-4.199, 4.072, 10.531], [2.08, 4.188, 11.693], [-10.317, 8.334, 11.777], [-6.214, 8.392, 11.863], [-2.144, 8.219, 11.872], [-2.134, 4.063, 11.918], [-10.109, 10.472, 13.298], [-6.441, 6.248, 13.395], [-5.661, 10.496, 13.453], [-2.674, 6.129, 13.521], [-2.059, 1.929, 13.535], [-8.26, 5.801, 15.495], [-7.715, 10.409, 15.486], [-4.498, 6.185, 15.515], [0.162, 6.808, 15.56], [-0.726, 3.558, 15.592], [-5.38, 8.153, 15.599], [1.023, 4.829, 15.639], [-10.98, 9.514, 15.642], [2.797, 2.963, 15.681], [-6.282, 4.906, 15.694], [-0.655, 1.386, 15.692], [-2.713, 4.418, 15.722], [-7.534, 8.274, 15.762], [-10.126, 7.529, 15.762], [-1.97, 6.935, 15.836], [-3.802, 8.026, 17.262], [-8.615, 7.141, 17.263], [2.43, 4.445, 17.258], [-6.422, 6.534, 17.288], [0.774, 2.809, 17.263], [-3.141, 5.847, 17.294], [-7.878, 12.097, 17.277], [-9.268, 9.364, 17.299], [-6.054, 9.641, 17.308], [-2.333, 2.5, 17.314], [-0.876, 5.22, 17.327], [-4.742, 4.242, 17.336], [2.789, 2.986, 18.958], [-8.26, 5.772, 19.014], [-2.73, 4.401, 18.984], [-4.521, 6.204, 19.028], [1.019, 4.796, 18.976], [-10.083, 7.539, 18.94], [-7.564, 8.266, 18.958], [-2.017, 6.922, 18.964], [-0.631, 1.357, 18.962], [-5.4, 8.165, 18.993], [0.146, 6.773, 18.946], [-10.947, 9.518, 18.938], [-7.705, 10.421, 18.909], [-6.288, 4.921, 19.01], [-0.762, 3.521, 18.943], [-8.653, 7.216, 20.666], [-3.072, 5.828, 20.676], [2.452, 4.425, 20.653], [-9.284, 9.385, 20.648], [-3.699, 8.02, 20.687], [-2.337, 2.465, 20.658], [-6.155, 9.72, 20.661], [-4.731, 4.163, 20.672], [0.789, 2.781, 20.653], [-6.448, 6.611, 20.689], [-0.89, 5.207, 20.66], [-7.835, 12.09, 20.645], [2.805, 2.986, 22.347], [-8.286, 5.77, 22.359], [-2.726, 4.378, 22.354], [-4.533, 6.186, 22.354], [1.014, 4.782, 22.349], [-10.081, 7.561, 22.36], [-7.57, 8.288, 22.366], [-2.004, 6.909, 22.355], [-0.626, 1.344, 22.343], [-5.411, 8.156, 22.364], [0.151, 6.759, 22.354], [-10.943, 9.529, 22.348], [-7.695, 10.438, 22.362], [-6.309, 4.909, 22.357], [-0.756, 3.502, 22.347], [-8.645, 7.208, 24.054], [-3.085, 5.839, 24.032], [2.458, 4.414, 24.042], [-9.296, 9.385, 24.065], [-3.712, 8.018, 24.051], [-2.31, 2.461, 24.022], [-6.138, 9.706, 24.057], [-4.755, 4.185, 24.038], [0.801, 2.762, 24.047], [-6.446, 6.583, 24.051], [-0.891, 5.217, 24.024], [-7.837, 12.101, 24.061], [2.781, 2.982, 25.765], [-8.273, 5.774, 25.731], [-2.711, 4.389, 25.68], [-4.512, 6.18, 25.723], [1.014, 4.805, 25.697], [-10.084, 7.544, 25.751], [-7.558, 8.281, 25.747], [-1.992, 6.894, 25.745], [-0.649, 1.348, 25.751], [-5.394, 8.149, 25.766], [0.162, 6.777, 25.703], [-10.961, 9.517, 25.8], [-7.708, 10.432, 25.77], [-6.297, 4.902, 25.763], [-0.75, 3.512, 25.717]]}, "structure_relaxed_in_r2scan": {"lattice_angstrom": [[4.156, 4.156, 0.0], [-12.467, 8.311, 0.0], [3.538, -3.565, 41.499]], "species": ["Ni", "Ni", "Ni", "Ni", "Ni", "Ni", "Ni", "Ni", "P", "Ni", "P", "P", "Ni", "Ni", "Ni", "Ni", "Ni", "P", "P", "Ni", "Ni", "P", "P", "P", "P", "Ni", "Ni", "In", "In", "In", "In", "In", "As", "As", "As", "As", "As", "Al", "Al", "Al", "Al", "Al", "As", "As", "As", "As", "As", "In", "In", "In", "In", "In", "As", "As", "As", "As", "As", "Al", "Al", "Al", "Al", "Al", "As", "As", "As", "As", "As", "In", "In", "In", "In", "In", "As", "As", "As", "As", "As", "Al", "Al", "Al", "Al", "Al", "As", "As", "As", "As", "As", "In", "In", "In", "In", "In", "As", "As", "As", "As", "As", "Al", "Al", "Al", "Al", "Al", "As", "As", "As", "As", "As", "In", "In", "In", "In", "In", "Ni", "P", "Ni", "P", "P", "P", "Ni", "P", "Ni", "P", "Ni", "Ni", "Ni", "Ni", "Ni", "Ni", "P", "P", "Ni", "Ni", "P", "Ni", "Ni", "Ni", "Ni", "Ni", "Ni", "Ni", "Ni", "Ni", "Ni", "Ni", "Ni", "Ni", "Ni", "Ni", "P", "P", "P", "P", "P", "P", "P", "P", "P", "Ni", "Ni", "Ni", "Ni", "Ni", "Ni", "Ni", "Ni", "Ni", "Ni", "Ni", "Ni", "Ni", "Ni", "Ni", "Ni", "Ni", "Ni", "P", "P", "P", "P", "P", "P", "P", "P", "P", "Ni", "Ni", "Ni", "Ni", "Ni", "Ni", "Ni", "Ni", "Ni", "Ni", "Ni", "Ni", "Ni", "Ni", "Ni", "Ni", "Ni", "Ni", "P", "P", "P", "P", "P", "P"], "cartesian_positions_angstrom": [[-8.175, 7.735, -14.154], [-7.208, 11.623, -14.146], [-3.087, 3.212, -14.079], [-2.799, 6.444, -14.129], [-9.94, 10.151, -14.131], [-0.331, 4.596, -14.094], [2.833, 4.934, -14.072], [-5.889, 6.076, -14.097], [-6.58, 9.352, -14.086], [-4.394, 8.697, -14.064], [0.319, 2.433, -14.031], [-5.298, 3.872, -14.036], [-5.498, 10.537, -12.631], [-0.786, 6.486, -12.562], [-4.176, 4.945, -12.533], [1.417, 3.506, -12.477], [-1.183, 2.776, -12.476], [1.196, 5.641, -12.447], [-7.53, 6.21, -12.485], [-8.01, 9.761, -12.533], [0.707, 1.022, -12.432], [-4.289, 7.092, -12.38], [-8.881, 11.738, -12.368], [-9.774, 8.504, -12.281], [-2.049, 4.738, -12.256], [-6.253, 8.005, -12.3], [-2.486, 8.384, -12.274], [1.901, 2.13, -10.317], [-6.318, 9.866, -10.323], [-1.98, 6.747, -10.264], [-6.176, 6.066, -10.217], [-1.974, 2.331, -10.087], [-8.387, 10.348, -8.707], [-4.066, 6.258, -8.628], [-8.374, 6.173, -8.662], [0.03, 6.301, -8.577], [0.031, 2.08, -8.45], [-8.362, 8.276, -7.315], [-4.12, 4.204, -7.225], [-4.178, 8.322, -7.241], [0.004, -0.085, -7.247], [0.019, 4.204, -7.202], [-10.395, 8.297, -5.904], [-6.229, 4.163, -5.906], [-6.278, 8.304, -5.922], [2.097, 4.155, -5.89], [-2.06, 4.173, -5.879], [-6.233, 10.389, -4.298], [-2.078, 6.233, -4.298], [-6.233, 6.233, -4.298], [-10.389, 10.389, -4.298], [-2.078, 2.078, -4.298], [-8.311, 6.233, -2.695], [0.0, 6.233, -2.695], [-4.156, 6.233, -2.695], [-8.311, 10.389, -2.695], [0.0, 2.078, -2.695], [-8.311, 8.311, -1.348], [-4.156, 4.156, -1.348], [-4.156, 8.311, -1.348], [0.0, 0.0, -1.348], [0.0, 4.156, -1.348], [-10.389, 8.311, 0.0], [-6.233, 4.156, 0.0], [-6.233, 8.311, 0.0], [2.078, 4.156, 0.0], [-2.078, 4.156, 0.0], [-6.233, 10.389, 1.603], [-2.078, 6.233, 1.603], [-6.233, 6.233, 1.603], [-10.389, 10.389, 1.603], [-2.078, 2.078, 1.603], [-8.311, 6.233, 3.206], [0.0, 6.233, 3.206], [-4.156, 6.233, 3.206], [-8.311, 10.389, 3.206], [0.0, 2.078, 3.206], [-8.311, 8.311, 4.554], [-4.156, 4.156, 4.554], [-4.156, 8.311, 4.554], [0.0, 0.0, 4.554], [0.0, 4.156, 4.554], [-10.384, 8.319, 5.896], [-6.238, 4.14, 5.906], [-6.226, 8.294, 5.903], [2.076, 4.161, 5.893], [-2.083, 4.148, 5.906], [-6.182, 10.389, 7.482], [-10.378, 10.403, 7.496], [-2.111, 2.066, 7.513], [-6.219, 6.213, 7.516], [-2.119, 6.219, 7.521], [-8.267, 10.401, 9.059], [-0.005, 2.086, 9.08], [-0.041, 6.212, 9.117], [-8.289, 6.229, 9.122], [-4.174, 6.174, 9.159], [-12.416, 8.318, 10.394], [-8.261, 8.35, 10.423], [-4.149, 8.283, 10.462], [-0.091, 4.137, 10.454], [-4.199, 4.081, 10.539], [2.081, 4.169, 11.649], [-10.32, 8.334, 11.776], [-6.216, 8.393, 11.84], [-2.146, 8.236, 11.886], [-2.123, 4.058, 11.92], [-10.13, 10.478, 13.292], [-6.42, 6.286, 13.433], [-5.728, 10.482, 13.468], [-2.61, 6.127, 13.538], [-2.041, 1.874, 13.526], [-8.254, 5.81, 15.48], [-7.745, 10.4, 15.458], [-4.48, 6.197, 15.519], [0.183, 6.832, 15.488], [-0.746, 3.563, 15.573], [-5.388, 8.163, 15.591], [1.002, 4.844, 15.647], [-10.995, 9.493, 15.654], [2.762, 2.958, 15.684], [-6.274, 4.918, 15.701], [-0.663, 1.396, 15.687], [-2.719, 4.442, 15.738], [-7.536, 8.274, 15.737], [-10.153, 7.508, 15.769], [-1.939, 6.951, 15.846], [-3.781, 8.057, 17.272], [-8.61, 7.154, 17.243], [2.419, 4.458, 17.241], [-6.408, 6.564, 17.31], [0.765, 2.815, 17.282], [-3.126, 5.868, 17.297], [-7.884, 12.122, 17.307], [-9.27, 9.364, 17.284], [-6.033, 9.649, 17.337], [-2.329, 2.512, 17.336], [-0.86, 5.236, 17.361], [-4.745, 4.275, 17.366], [2.77, 2.979, 18.945], [-8.267, 5.778, 19.013], [-2.742, 4.408, 18.995], [-4.52, 6.211, 19.034], [1.013, 4.78, 18.981], [-10.086, 7.532, 18.95], [-7.58, 8.266, 18.955], [-2.023, 6.931, 18.964], [-0.644, 1.343, 18.963], [-5.409, 8.165, 19.001], [0.143, 6.766, 18.951], [-10.955, 9.508, 18.939], [-7.714, 10.423, 18.916], [-6.294, 4.928, 19.016], [-0.778, 3.511, 18.95], [-8.66, 7.213, 20.669], [-3.076, 5.829, 20.678], [2.438, 4.411, 20.652], [-9.28, 9.389, 20.646], [-3.685, 8.039, 20.68], [-2.329, 2.473, 20.653], [-6.164, 9.717, 20.658], [-4.737, 4.155, 20.676], [0.786, 2.762, 20.641], [-6.439, 6.638, 20.683], [-0.882, 5.22, 20.657], [-7.838, 12.094, 20.65], [2.792, 2.982, 22.347], [-8.29, 5.773, 22.358], [-2.726, 4.38, 22.357], [-4.529, 6.188, 22.35], [1.02, 4.781, 22.352], [-10.082, 7.551, 22.362], [-7.587, 8.282, 22.375], [-2.017, 6.902, 22.356], [-0.638, 1.334, 22.333], [-5.419, 8.162, 22.365], [0.147, 6.761, 22.344], [-10.95, 9.523, 22.349], [-7.7, 10.437, 22.358], [-6.306, 4.91, 22.366], [-0.75, 3.501, 22.341], [-8.658, 7.195, 24.057], [-3.086, 5.837, 24.031], [2.456, 4.411, 24.039], [-9.296, 9.384, 24.059], [-3.702, 8.029, 24.053], [-2.276, 2.476, 24.026], [-6.15, 9.698, 24.067], [-4.756, 4.176, 24.034], [0.804, 2.752, 24.05], [-6.437, 6.594, 24.054], [-0.873, 5.232, 24.026], [-7.833, 12.112, 24.06], [2.776, 2.984, 25.756], [-8.287, 5.77, 25.726], [-2.703, 4.392, 25.673], [-4.504, 6.172, 25.719], [1.022, 4.804, 25.696], [-10.089, 7.527, 25.766], [-7.573, 8.272, 25.744], [-1.984, 6.892, 25.744], [-0.648, 1.338, 25.752], [-5.403, 8.136, 25.761], [0.169, 6.776, 25.694], [-10.957, 9.511, 25.791], [-7.716, 10.428, 25.766], [-6.301, 4.902, 25.754], [-0.747, 3.508, 25.708]]}}, {"contact_face": "(10-11)", "contact_strains_percent": [1.1, -2.8], "area_angstrom2": 69.1, "formula": "Al16As32In20Ni58P30", "electron_barrier_eV": 0.6, "hole_barrier_eV": 0.76, "interface_energy_J_per_m2": 0.83, "rough_electron_barriers_at_the_semiconductors_upper_and_lower_faces_from_the_field_in_its_middle_eV": [0.74, 0.47], "k_mesh": [4, 2, 1], "largest_force_eV_per_angstrom": 0.102, "relaxation_settled": true, "thickest_mixed_layer_angstrom": 0.0, "contact_atoms": 88, "contact_atoms_over_3.6_angstrom_from_the_semiconductors": 66, "structure_from_the_learned_potential": {"lattice_angstrom": [[-4.156, 4.156, 0.0], [-8.311, -8.311, 0.0], [0.729, 1.832, 40.159]], "species": ["Ni", "Ni", "Ni", "Ni", "Ni", "Ni", "P", "P", "Ni", "Ni", "P", "P", "P", "Ni", "Ni", "P", "Ni", "Ni", "Ni", "Ni", "In", "In", "In", "In", "As", "As", "As", "As", "Al", "Al", "Al", "Al", "As", "As", "As", "As", "In", "In", "In", "In", "As", "As", "As", "As", "Al", "Al", "Al", "Al", "As", "As", "As", "As", "In", "In", "In", "In", "As", "As", "As", "As", "Al", "Al", "Al", "Al", "As", "As", "As", "As", "In", "In", "In", "In", "As", "As", "As", "As", "Al", "Al", "Al", "Al", "As", "As", "As", "As", "In", "In", "In", "In", "P", "Ni", "Ni", "P", "P", "P", "Ni", "Ni", "P", "P", "Ni", "Ni", "Ni", "Ni", "Ni", "Ni", "Ni", "Ni", "Ni", "Ni", "P", "P", "Ni", "Ni", "P", "P", "P", "P", "Ni", "Ni", "Ni", "Ni", "Ni", "Ni", "Ni", "Ni", "Ni", "Ni", "P", "P", "Ni", "Ni", "P", "P", "P", "P", "Ni", "Ni", "Ni", "Ni", "Ni", "Ni", "Ni", "Ni", "Ni", "Ni", "P", "P", "Ni", "Ni", "P", "P", "P", "P", "Ni", "Ni", "Ni", "Ni"], "cartesian_positions_angstrom": [[-7.094, -4.936, -14.563], [-5.052, 1.249, -14.578], [-7.107, -0.256, -14.302], [-9.04, -6.473, -14.081], [-1.719, -0.406, -13.835], [-7.967, -2.564, -13.803], [-5.134, -5.015, -13.535], [-3.11, 1.222, -13.488], [-4.206, -0.799, -13.33], [-10.448, -2.772, -13.005], [-2.553, -2.303, -13.05], [-8.776, -4.386, -12.864], [-6.166, -1.926, -12.718], [-10.719, -5.241, -12.577], [-4.431, -3.208, -12.617], [-8.322, -8.088, -12.44], [-6.702, -4.066, -12.198], [-4.688, 2.214, -12.24], [-6.133, 0.069, -11.996], [-8.345, -6.1, -11.563], [-6.066, -5.728, -10.407], [-10.574, -6.104, -10.233], [-6.2, -1.723, -10.086], [-6.156, 1.537, -10.016], [-8.273, -6.242, -8.802], [-8.352, -2.068, -8.642], [-4.11, -2.079, -8.554], [-4.131, 2.068, -8.457], [-8.346, -4.206, -7.343], [-4.198, -4.169, -7.223], [-4.099, -0.027, -7.16], [0.022, 0.078, -7.283], [-10.378, -4.148, -5.93], [-6.292, -4.156, -5.929], [-6.24, -0.009, -5.907], [-2.016, 0.005, -5.883], [-2.078, 2.078, -4.298], [-10.389, -2.078, -4.298], [-6.233, -2.078, -4.298], [-2.078, -2.078, -4.298], [-8.311, -6.233, -2.695], [-8.311, -2.078, -2.695], [-4.156, -2.078, -2.695], [-4.156, 2.078, -2.695], [-8.311, -4.156, -1.348], [-4.156, -4.156, -1.348], [-4.156, 0.0, -1.348], [0.0, 0.0, -1.348], [-10.389, -4.156, 0.0], [-6.233, -4.156, 0.0], [-6.233, 0.0, 0.0], [-2.078, 0.0, 0.0], [-2.078, 2.078, 1.603], [-10.389, -2.078, 1.603], [-6.233, -2.078, 1.603], [-2.078, -2.078, 1.603], [-8.311, -6.233, 3.206], [-8.311, -2.078, 3.206], [-4.156, -2.078, 3.206], [-4.156, 2.078, 3.206], [-8.311, -4.156, 4.554], [-4.156, -4.156, 4.554], [-4.156, 0.0, 4.554], [0.0, 0.0, 4.554], [-10.387, -4.168, 5.903], [-6.233, -4.165, 5.913], [-6.236, 0.006, 5.906], [-2.079, -0.006, 5.9], [-6.247, -2.073, 7.501], [-10.378, -6.247, 7.508], [-6.236, -6.253, 7.513], [-2.095, -2.072, 7.516], [-4.154, 2.088, 9.112], [-8.312, -2.105, 9.12], [-4.176, -2.049, 9.127], [-8.31, -6.286, 9.131], [-4.182, -4.154, 10.428], [-8.303, -4.209, 10.46], [-4.142, 0.048, 10.473], [-12.421, -4.195, 10.515], [-6.268, -0.004, 11.788], [-6.236, -4.208, 11.828], [-2.069, -0.035, 11.857], [-10.33, -4.112, 11.865], [-2.825, -2.119, 13.29], [-6.764, -2.099, 13.338], [-10.068, -6.236, 13.397], [-9.817, -2.014, 13.567], [-8.078, -6.516, 15.113], [-4.373, -2.095, 15.247], [-10.678, -3.879, 15.35], [-5.64, -0.363, 15.448], [-3.118, 2.377, 15.642], [-5.156, -4.072, 15.648], [-0.559, -0.178, 15.929], [-6.753, -2.318, 15.945], [-2.551, -1.34, 16.142], [-8.751, -3.464, 16.212], [-7.084, -4.888, 16.407], [-4.988, 1.484, 16.44], [-7.282, 0.404, 16.779], [-9.439, -5.632, 16.808], [-2.631, 0.666, 17.102], [-8.848, -1.502, 17.218], [-4.594, -0.918, 17.48], [-10.81, -3.027, 17.673], [-5.499, -3.278, 17.894], [-3.454, 3.003, 17.978], [-0.648, 0.612, 18.08], [-6.86, -1.532, 18.132], [-1.818, -1.426, 18.538], [-8.046, -3.559, 18.556], [-4.298, 1.065, 18.561], [-6.387, -5.179, 18.589], [-10.049, -4.672, 19.127], [-3.801, -2.601, 19.042], [-8.329, -6.003, 19.286], [-6.234, 0.229, 19.242], [-2.317, 1.36, 19.679], [-8.585, -0.624, 19.737], [-3.857, -0.647, 19.997], [-10.067, -2.703, 20.095], [-12.141, -4.198, 20.319], [-5.933, -2.145, 20.258], [-4.709, 1.764, 20.691], [-6.799, -4.479, 20.72], [-1.886, -0.664, 20.917], [-8.102, -2.746, 20.959], [-3.065, -2.69, 21.387], [-9.278, -4.759, 21.443], [-5.57, -0.176, 21.388], [-7.64, -6.384, 21.462], [-3.002, 2.4, 21.876], [-5.086, -3.855, 21.885], [-1.273, 1.071, 22.082], [-7.503, -1.01, 22.086], [-3.62, 0.189, 22.518], [-9.873, -1.818, 22.656], [-5.134, -1.905, 22.812], [-11.325, -3.955, 22.832], [-5.12, 2.847, 23.059], [-7.297, -3.364, 23.097], [-6.003, 0.499, 23.511], [-8.085, -5.712, 23.622], [-3.177, -1.944, 23.76], [-9.409, -3.989, 23.875], [-4.35, -3.972, 24.23], [-2.269, 2.284, 24.203], [-6.883, -1.435, 24.22], [-0.602, 0.643, 24.213], [-4.264, 1.123, 24.634], [-6.362, -5.119, 24.813], [-2.513, -0.212, 24.857], [-8.786, -2.294, 25.078], [-4.885, -1.06, 25.268], [-11.117, -3.196, 25.337]]}, "structure_relaxed_in_r2scan": {"lattice_angstrom": [[-4.156, 4.156, 0.0], [-8.311, -8.311, 0.0], [0.733, 1.828, 40.134]], "species": ["Ni", "Ni", "Ni", "Ni", "Ni", "Ni", "P", "P", "Ni", "Ni", "P", "P", "P", "Ni", "Ni", "P", "Ni", "Ni", "Ni", "Ni", "In", "In", "In", "In", "As", "As", "As", "As", "Al", "Al", "Al", "Al", "As", "As", "As", "As", "In", "In", "In", "In", "As", "As", "As", "As", "Al", "Al", "Al", "Al", "As", "As", "As", "As", "In", "In", "In", "In", "As", "As", "As", "As", "Al", "Al", "Al", "Al", "As", "As", "As", "As", "In", "In", "In", "In", "As", "As", "As", "As", "Al", "Al", "Al", "Al", "As", "As", "As", "As", "In", "In", "In", "In", "P", "Ni", "Ni", "P", "P", "P", "Ni", "Ni", "P", "P", "Ni", "Ni", "Ni", "Ni", "Ni", "Ni", "Ni", "Ni", "Ni", "Ni", "P", "P", "Ni", "Ni", "P", "P", "P", "P", "Ni", "Ni", "Ni", "Ni", "Ni", "Ni", "Ni", "Ni", "Ni", "Ni", "P", "P", "Ni", "Ni", "P", "P", "P", "P", "Ni", "Ni", "Ni", "Ni", "Ni", "Ni", "Ni", "Ni", "Ni", "Ni", "P", "P", "Ni", "Ni", "P", "P", "P", "P", "Ni", "Ni", "Ni", "Ni"], "cartesian_positions_angstrom": [[-7.141, -4.942, -14.512], [-5.032, 1.254, -14.586], [-7.092, -0.26, -14.318], [-9.142, -6.448, -14.17], [-1.754, -0.404, -13.847], [-7.981, -2.542, -13.796], [-5.157, -4.997, -13.528], [-3.116, 1.247, -13.453], [-4.201, -0.79, -13.334], [-10.446, -2.773, -13.006], [-2.568, -2.316, -13.077], [-8.794, -4.384, -12.876], [-6.157, -1.91, -12.746], [-10.735, -5.215, -12.517], [-4.436, -3.206, -12.604], [-8.363, -8.092, -12.465], [-6.725, -4.021, -12.172], [-4.733, 2.23, -12.252], [-6.161, 0.07, -11.994], [-8.347, -6.104, -11.625], [-6.099, -5.747, -10.414], [-10.518, -6.12, -10.206], [-6.212, -1.838, -10.137], [-6.094, 1.556, -10.03], [-8.248, -6.241, -8.729], [-8.362, -2.078, -8.658], [-4.094, -2.074, -8.59], [-4.094, 2.054, -8.424], [-8.334, -4.199, -7.325], [-4.186, -4.164, -7.254], [-4.1, -0.05, -7.161], [0.034, 0.07, -7.252], [-10.365, -4.149, -5.907], [-6.269, -4.15, -5.922], [-6.243, -0.011, -5.906], [-2.021, -0.002, -5.874], [-2.078, 2.078, -4.298], [-10.389, -2.078, -4.298], [-6.233, -2.078, -4.298], [-2.078, -2.078, -4.298], [-8.311, -6.233, -2.695], [-8.311, -2.078, -2.695], [-4.156, -2.078, -2.695], [-4.156, 2.078, -2.695], [-8.311, -4.156, -1.348], [-4.156, -4.156, -1.348], [-4.156, 0.0, -1.348], [0.0, 0.0, -1.348], [-10.389, -4.156, 0.0], [-6.233, -4.156, 0.0], [-6.233, 0.0, 0.0], [-2.078, 0.0, 0.0], [-2.078, 2.078, 1.603], [-10.389, -2.078, 1.603], [-6.233, -2.078, 1.603], [-2.078, -2.078, 1.603], [-8.311, -6.233, 3.206], [-8.311, -2.078, 3.206], [-4.156, -2.078, 3.206], [-4.156, 2.078, 3.206], [-8.311, -4.156, 4.554], [-4.156, -4.156, 4.554], [-4.156, 0.0, 4.554], [0.0, 0.0, 4.554], [-10.388, -4.164, 5.898], [-6.233, -4.158, 5.904], [-6.234, 0.01, 5.901], [-2.08, -0.005, 5.9], [-6.239, -2.068, 7.505], [-10.379, -6.242, 7.512], [-6.234, -6.246, 7.512], [-2.092, -2.072, 7.523], [-4.152, 2.096, 9.11], [-8.31, -2.095, 9.101], [-4.172, -2.041, 9.124], [-8.309, -6.278, 9.117], [-4.188, -4.151, 10.429], [-8.308, -4.197, 10.448], [-4.14, 0.054, 10.479], [-12.432, -4.181, 10.518], [-6.269, 0.002, 11.781], [-6.244, -4.237, 11.811], [-2.071, 0.0, 11.875], [-10.327, -4.066, 11.849], [-2.816, -2.11, 13.3], [-6.661, -2.121, 13.33], [-10.014, -6.17, 13.399], [-9.715, -1.997, 13.61], [-8.077, -6.519, 15.148], [-4.404, -2.088, 15.232], [-10.68, -3.886, 15.332], [-5.662, -0.347, 15.446], [-3.107, 2.384, 15.663], [-5.133, -4.087, 15.631], [-0.561, -0.19, 15.942], [-6.756, -2.322, 15.94], [-2.576, -1.34, 16.153], [-8.757, -3.448, 16.206], [-7.088, -4.873, 16.397], [-5.004, 1.498, 16.427], [-7.289, 0.433, 16.839], [-9.445, -5.6, 16.877], [-2.631, 0.674, 17.106], [-8.839, -1.49, 17.234], [-4.625, -0.914, 17.471], [-10.79, -3.024, 17.658], [-5.528, -3.275, 17.928], [-3.473, 3.01, 17.994], [-0.652, 0.615, 18.074], [-6.865, -1.54, 18.14], [-1.811, -1.416, 18.572], [-8.051, -3.581, 18.581], [-4.322, 1.071, 18.536], [-6.4, -5.187, 18.578], [-10.045, -4.677, 19.104], [-3.801, -2.614, 19.03], [-8.33, -6.026, 19.322], [-6.234, 0.213, 19.27], [-2.341, 1.396, 19.682], [-8.574, -0.645, 19.74], [-3.862, -0.644, 19.96], [-10.075, -2.714, 20.086], [-12.126, -4.228, 20.339], [-5.909, -2.162, 20.289], [-4.722, 1.75, 20.693], [-6.805, -4.491, 20.726], [-1.894, -0.669, 20.882], [-8.117, -2.755, 20.964], [-3.067, -2.68, 21.387], [-9.279, -4.756, 21.451], [-5.566, -0.185, 21.383], [-7.625, -6.405, 21.456], [-3.001, 2.392, 21.854], [-5.09, -3.86, 21.883], [-1.261, 1.064, 22.038], [-7.508, -1.012, 22.082], [-3.614, 0.186, 22.482], [-9.854, -1.858, 22.616], [-5.145, -1.903, 22.794], [-11.337, -3.97, 22.851], [-5.139, 2.844, 23.04], [-7.284, -3.378, 23.098], [-6.007, 0.495, 23.492], [-8.089, -5.726, 23.576], [-3.18, -1.937, 23.731], [-9.415, -3.999, 23.881], [-4.34, -3.953, 24.222], [-2.294, 2.233, 24.111], [-6.878, -1.44, 24.214], [-0.604, 0.644, 24.203], [-4.263, 1.11, 24.627], [-6.382, -5.1, 24.783], [-2.509, -0.22, 24.841], [-8.797, -2.254, 25.019], [-4.887, -1.109, 25.232], [-11.129, -3.152, 25.352]]}}, {"contact_face": "(10-11)", "contact_strains_percent": [1.1, -2.8], "area_angstrom2": 69.1, "formula": "Al16As32In20Ni50P24", "electron_barrier_eV": 0.83, "hole_barrier_eV": 0.53, "interface_energy_J_per_m2": 0.83, "k_mesh": [4, 2, 1], "largest_force_eV_per_angstrom": 0.061, "relaxation_settled": true, "thickest_mixed_layer_angstrom": 0.0, "contact_atoms": 74, "contact_atoms_over_3.6_angstrom_from_the_semiconductors": 52, "structure_from_the_learned_potential": {"lattice_angstrom": [[4.156, 4.156, 0.0], [-8.311, 8.311, 0.0], [1.075, 2.696, 37.73]], "species": ["Ni", "Ni", "Ni", "Ni", "Ni", "Ni", "P", "P", "Ni", "Ni", "P", "P", "Ni", "Ni", "P", "P", "Ni", "Ni", "Ni", "Ni", "In", "In", "In", "In", "As", "As", "As", "As", "Al", "Al", "Al", "Al", "As", "As", "As", "As", "In", "In", "In", "In", "As", "As", "As", "As", "Al", "Al", "Al", "Al", "As", "As", "As", "As", "In", "In", "In", "In", "As", "As", "As", "As", "Al", "Al", "Al", "Al", "As", "As", "As", "As", "In", "In", "In", "In", "As", "As", "As", "As", "Al", "Al", "Al", "Al", "As", "As", "As", "As", "In", "In", "In", "In", "Ni", "Ni", "Ni", "Ni", "P", "P", "Ni", "Ni", "P", "P", "Ni", "Ni", "P", "P", "Ni", "Ni", "Ni", "Ni", "Ni", "Ni", "Ni", "Ni", "Ni", "Ni", "P", "P", "Ni", "Ni", "P", "P", "P", "P", "Ni", "Ni", "Ni", "Ni", "Ni", "Ni", "Ni", "Ni", "Ni", "Ni", "P", "P", "Ni", "Ni", "P", "P", "P", "P", "Ni", "Ni", "Ni", "Ni"], "cartesian_positions_angstrom": [[-3.002, 4.702, -14.452], [-5.11, 11.044, -14.397], [1.604, 4.719, -14.21], [-4.576, 6.548, -13.85], [-6.774, 7.625, -13.706], [-0.663, 5.579, -13.662], [1.035, 6.901, -13.442], [-5.109, 9.006, -13.41], [-0.87, 8.071, -12.992], [1.27, 1.8, -12.968], [3.903, 4.316, -12.79], [-2.529, 6.329, -12.765], [-1.231, 2.044, -12.648], [-3.31, 8.286, -12.518], [0.022, 3.822, -12.444], [-1.998, 9.99, -12.34], [-2.17, 4.244, -12.076], [-4.18, 10.573, -12.072], [2.058, 3.881, -11.843], [-4.203, 5.976, -11.343], [-6.233, 10.208, -10.2], [2.1, 6.022, -10.248], [-6.341, 7.351, -10.107], [-1.968, 5.491, -9.941], [-4.214, 6.231, -8.754], [-4.122, 10.451, -8.593], [0.079, 6.219, -8.561], [-0.018, 2.101, -8.565], [-0.056, 8.356, -7.29], [-4.104, 8.334, -7.329], [-0.007, 0.026, -7.217], [0.016, 4.139, -7.198], [-2.086, 8.303, -5.909], [-6.191, 8.31, -5.93], [2.083, 4.157, -5.868], [-2.113, 4.168, -5.926], [-2.078, 6.233, -4.298], [-6.233, 6.233, -4.298], [2.078, 2.078, -4.298], [2.078, 6.233, -4.298], [0.0, 6.233, -2.695], [-4.156, 6.233, -2.695], [-4.156, 10.389, -2.695], [0.0, 2.078, -2.695], [0.0, 8.311, -1.348], [-4.156, 8.311, -1.348], [0.0, 0.0, -1.348], [0.0, 4.156, -1.348], [-2.078, 8.311, 0.0], [-6.233, 8.311, 0.0], [2.078, 4.156, 0.0], [-2.078, 4.156, 0.0], [-2.078, 6.233, 1.603], [-6.233, 6.233, 1.603], [2.078, 2.078, 1.603], [2.078, 6.233, 1.603], [0.0, 6.233, 3.206], [-4.156, 6.233, 3.206], [-4.156, 10.389, 3.206], [0.0, 2.078, 3.206], [0.0, 8.311, 4.554], [-4.156, 8.311, 4.554], [0.0, 0.0, 4.554], [0.0, 4.156, 4.554], [-2.076, 8.298, 5.907], [-6.232, 8.308, 5.909], [2.074, 4.158, 5.896], [-2.079, 4.145, 5.904], [2.091, 2.089, 7.502], [2.046, 6.225, 7.512], [-6.239, 6.222, 7.51], [-2.073, 6.217, 7.512], [-0.013, 2.096, 9.084], [-4.147, 6.186, 9.109], [-4.156, 10.414, 9.118], [-0.012, 6.196, 9.165], [-4.181, 8.291, 10.408], [0.057, 0.059, 10.454], [-4.142, 4.13, 10.499], [0.02, 4.098, 10.511], [-2.112, 8.396, 11.773], [-6.197, 8.308, 11.8], [2.129, 4.056, 11.807], [-2.078, 4.133, 11.936], [-2.566, 6.382, 13.315], [1.564, 6.068, 13.316], [-5.385, 10.33, 13.36], [-2.476, 10.425, 13.505], [-2.569, 4.23, 14.756], [-4.507, 5.979, 15.056], [0.133, 5.954, 15.376], [-6.147, 7.884, 15.556], [1.656, 1.81, 15.61], [-0.398, 8.107, 15.741], [-2.138, 6.799, 15.825], [-0.06, 0.523, 15.93], [2.13, 5.439, 16.121], [-4.048, 7.703, 16.208], [-2.393, 9.289, 16.328], [-0.314, 2.929, 16.326], [-1.432, 4.889, 16.588], [-3.574, 11.187, 16.856], [-4.926, 9.505, 17.075], [-2.761, 3.219, 17.049], [2.277, 3.389, 17.106], [-3.654, 5.528, 17.468], [0.467, 4.988, 17.708], [-5.654, 7.042, 17.852], [-7.246, 8.948, 18.187], [-0.941, 7.103, 18.028], [-1.258, 1.575, 18.376], [-3.297, 7.925, 18.386], [0.493, 2.942, 18.528], [-1.558, 9.227, 18.669], [-1.456, 4.09, 19.163], [-3.587, 10.408, 19.158], [1.008, 6.645, 19.111], [-5.191, 8.746, 19.202], [3.559, 4.117, 19.66], [-2.65, 6.174, 19.512], [2.241, 2.383, 19.738], [-3.967, 4.451, 19.8], [1.304, 4.673, 20.231], [-4.747, 6.824, 20.352], [-0.737, 6.206, 20.512], [-6.922, 8.284, 20.582], [-0.104, 2.09, 20.76], [-2.2, 8.341, 20.782], [-2.468, 2.902, 21.208], [-4.542, 9.182, 21.366], [-0.744, 4.249, 21.488], [-2.81, 10.486, 21.519], [-2.794, 5.403, 21.933], [-4.849, 11.676, 21.942], [-0.255, 7.941, 21.912], [-6.501, 10.041, 21.928], [2.305, 5.356, 22.422], [-3.96, 7.401, 22.497], [0.972, 3.626, 22.705], [-5.313, 5.665, 22.73], [0.152, 5.979, 22.958], [-6.223, 8.008, 22.992]]}, "structure_relaxed_in_r2scan": {"lattice_angstrom": [[4.156, 4.156, 0.0], [-8.311, 8.311, 0.0], [1.087, 2.726, 37.708]], "species": ["Ni", "Ni", "Ni", "Ni", "Ni", "Ni", "P", "P", "Ni", "Ni", "P", "P", "Ni", "Ni", "P", "P", "Ni", "Ni", "Ni", "Ni", "In", "In", "In", "In", "As", "As", "As", "As", "Al", "Al", "Al", "Al", "As", "As", "As", "As", "In", "In", "In", "In", "As", "As", "As", "As", "Al", "Al", "Al", "Al", "As", "As", "As", "As", "In", "In", "In", "In", "As", "As", "As", "As", "Al", "Al", "Al", "Al", "As", "As", "As", "As", "In", "In", "In", "In", "As", "As", "As", "As", "Al", "Al", "Al", "Al", "As", "As", "As", "As", "In", "In", "In", "In", "Ni", "Ni", "Ni", "Ni", "P", "P", "Ni", "Ni", "P", "P", "Ni", "Ni", "P", "P", "Ni", "Ni", "Ni", "Ni", "Ni", "Ni", "Ni", "Ni", "Ni", "Ni", "P", "P", "Ni", "Ni", "P", "P", "P", "P", "Ni", "Ni", "Ni", "Ni", "Ni", "Ni", "Ni", "Ni", "Ni", "Ni", "P", "P", "Ni", "Ni", "P", "P", "P", "P", "Ni", "Ni", "Ni", "Ni"], "cartesian_positions_angstrom": [[-3.03, 4.713, -14.402], [-5.104, 10.976, -14.412], [1.648, 4.688, -14.216], [-4.549, 6.661, -13.982], [-6.785, 7.648, -13.709], [-0.63, 5.546, -13.674], [1.05, 6.885, -13.427], [-5.102, 8.999, -13.346], [-0.892, 8.04, -13.019], [1.238, 1.814, -13.015], [3.858, 4.313, -12.824], [-2.518, 6.35, -12.802], [-1.234, 2.048, -12.606], [-3.304, 8.285, -12.439], [0.018, 3.815, -12.4], [-2.001, 9.999, -12.407], [-2.144, 4.28, -12.087], [-4.174, 10.584, -12.08], [2.042, 3.879, -11.818], [-4.196, 5.928, -11.442], [-6.213, 10.191, -10.196], [2.106, 5.97, -10.221], [-6.34, 7.329, -10.133], [-1.997, 5.542, -9.934], [-4.238, 6.226, -8.731], [-4.109, 10.445, -8.578], [0.071, 6.224, -8.564], [-0.007, 2.096, -8.549], [-0.06, 8.354, -7.279], [-4.102, 8.328, -7.317], [-0.004, 0.016, -7.209], [0.008, 4.141, -7.199], [-2.085, 8.302, -5.896], [-6.189, 8.312, -5.916], [2.077, 4.158, -5.864], [-2.117, 4.166, -5.919], [-2.078, 6.233, -4.298], [-6.233, 6.233, -4.298], [2.078, 2.078, -4.298], [2.078, 6.233, -4.298], [0.0, 6.233, -2.695], [-4.156, 6.233, -2.695], [-4.156, 10.389, -2.695], [0.0, 2.078, -2.695], [0.0, 8.311, -1.348], [-4.156, 8.311, -1.348], [0.0, 0.0, -1.348], [0.0, 4.156, -1.348], [-2.078, 8.311, 0.0], [-6.233, 8.311, 0.0], [2.078, 4.156, 0.0], [-2.078, 4.156, 0.0], [-2.078, 6.233, 1.603], [-6.233, 6.233, 1.603], [2.078, 2.078, 1.603], [2.078, 6.233, 1.603], [0.0, 6.233, 3.206], [-4.156, 6.233, 3.206], [-4.156, 10.389, 3.206], [0.0, 2.078, 3.206], [0.0, 8.311, 4.554], [-4.156, 8.311, 4.554], [0.0, 0.0, 4.554], [0.0, 4.156, 4.554], [-2.078, 8.302, 5.908], [-6.231, 8.312, 5.909], [2.075, 4.163, 5.898], [-2.08, 4.15, 5.904], [2.088, 2.092, 7.502], [2.048, 6.23, 7.513], [-6.237, 6.226, 7.512], [-2.077, 6.22, 7.514], [-0.013, 2.107, 9.084], [-4.15, 6.19, 9.11], [-4.158, 10.422, 9.111], [-0.015, 6.203, 9.156], [-4.187, 8.3, 10.406], [0.042, 0.07, 10.454], [-4.155, 4.125, 10.502], [0.013, 4.115, 10.506], [-2.124, 8.411, 11.775], [-6.204, 8.322, 11.795], [2.111, 4.065, 11.812], [-2.08, 4.155, 11.921], [-2.63, 6.395, 13.297], [1.68, 6.09, 13.352], [-5.384, 10.335, 13.36], [-2.483, 10.45, 13.514], [-2.568, 4.235, 14.747], [-4.53, 5.973, 15.056], [0.164, 5.986, 15.4], [-6.149, 7.87, 15.595], [1.662, 1.798, 15.635], [-0.393, 8.105, 15.74], [-2.132, 6.797, 15.799], [-0.06, 0.52, 15.905], [2.146, 5.447, 16.132], [-4.045, 7.679, 16.218], [-2.4, 9.27, 16.343], [-0.307, 2.916, 16.355], [-1.431, 4.896, 16.566], [-3.589, 11.18, 16.845], [-4.911, 9.486, 17.077], [-2.756, 3.243, 17.054], [2.308, 3.385, 17.142], [-3.666, 5.541, 17.481], [0.473, 4.978, 17.687], [-5.674, 7.031, 17.868], [-7.244, 8.96, 18.186], [-0.952, 7.061, 18.038], [-1.258, 1.584, 18.391], [-3.303, 7.93, 18.406], [0.499, 2.947, 18.532], [-1.546, 9.208, 18.647], [-1.443, 4.056, 19.194], [-3.606, 10.402, 19.166], [1.003, 6.636, 19.102], [-5.213, 8.74, 19.186], [3.558, 4.101, 19.621], [-2.649, 6.167, 19.502], [2.226, 2.374, 19.766], [-3.962, 4.44, 19.8], [1.314, 4.673, 20.194], [-4.746, 6.824, 20.326], [-0.738, 6.205, 20.495], [-6.93, 8.268, 20.588], [-0.111, 2.074, 20.767], [-2.177, 8.376, 20.78], [-2.486, 2.889, 21.218], [-4.533, 9.182, 21.31], [-0.75, 4.241, 21.463], [-2.822, 10.494, 21.568], [-2.797, 5.412, 21.914], [-4.881, 11.685, 21.865], [-0.26, 7.927, 21.907], [-6.496, 10.021, 21.922], [2.297, 5.364, 22.442], [-3.929, 7.415, 22.453], [0.984, 3.62, 22.641], [-5.263, 5.67, 22.675], [0.075, 5.957, 22.919], [-6.136, 8.036, 22.999]]}}, {"contact_face": "(10-10)", "contact_strains_percent": [5.1, 1.2], "area_angstrom2": 103.6, "formula": "Al24As53In30Ni84P40", "electron_barrier_eV": 0.74, "hole_barrier_eV": 0.62, "interface_energy_J_per_m2": 0.9, "rough_electron_barriers_at_the_semiconductors_upper_and_lower_faces_from_the_field_in_its_middle_eV": [0.67, 0.8], "k_mesh": [4, 2, 1], "largest_force_eV_per_angstrom": 0.059, "relaxation_settled": true, "thickest_mixed_layer_angstrom": 0.0, "contact_atoms": 124, "contact_atoms_over_3.6_angstrom_from_the_semiconductors": 83, "structure_from_the_learned_potential": {"lattice_angstrom": [[4.156, 8.311, 0.0], [-8.311, 8.311, 0.0], [1.744, -5.538, 40.408]], "species": ["Ni", "Ni", "Ni", "Ni", "Ni", "Ni", "Ni", "Ni", "Ni", "Ni", "P", "P", "P", "P", "P", "Ni", "Ni", "Ni", "Ni", "Ni", "P", "P", "P", "P", "Ni", "Ni", "Ni", "P", "Ni", "Ni", "Ni", "Ni", "Ni", "Ni", "As", "As", "As", "As", "As", "In", "In", "In", "In", "In", "In", "As", "As", "As", "As", "As", "As", "Al", "Al", "Al", "Al", "Al", "Al", "As", "As", "As", "As", "As", "As", "In", "In", "In", "In", "In", "In", "As", "As", "As", "As", "As", "As", "Al", "Al", "Al", "Al", "Al", "Al", "As", "As", "As", "As", "As", "As", "In", "In", "In", "In", "In", "In", "As", "As", "As", "As", "As", "As", "Al", "Al", "Al", "Al", "Al", "Al", "As", "As", "As", "As", "As", "As", "In", "In", "In", "In", "In", "In", "As", "As", "As", "As", "As", "As", "Al", "Al", "Al", "Al", "Al", "Al", "As", "As", "As", "As", "As", "As", "In", "In", "In", "In", "In", "In", "P", "Ni", "P", "P", "P", "P", "Ni", "Ni", "Ni", "Ni", "Ni", "Ni", "Ni", "Ni", "Ni", "Ni", "Ni", "Ni", "Ni", "Ni", "P", "P", "P", "P", "P", "Ni", "Ni", "Ni", "Ni", "Ni", "Ni", "Ni", "Ni", "Ni", "Ni", "P", "P", "P", "P", "P", "Ni", "Ni", "Ni", "Ni", "Ni", "Ni", "Ni", "Ni", "Ni", "Ni", "P", "P", "P", "P", "P", "Ni", "Ni", "Ni", "Ni", "Ni", "Ni", "Ni", "Ni", "Ni", "Ni", "P", "P", "P", "P", "P", "Ni", "Ni", "Ni", "Ni", "Ni", "Ni", "Ni", "Ni", "Ni", "Ni", "P", "P", "P", "P", "P", "Ni", "Ni", "Ni", "Ni", "Ni"], "cartesian_positions_angstrom": [[-2.35, 10.809, -15.37], [1.812, 3.044, -15.332], [-0.697, 13.064, -15.333], [0.181, 0.757, -15.363], [0.975, 6.366, -15.295], [0.108, 9.729, -15.299], [-1.481, 7.359, -15.329], [-0.631, 4.179, -15.307], [-3.123, 14.188, -15.275], [-5.687, 8.047, -15.306], [-3.37, 8.691, -15.276], [-1.728, 2.042, -15.191], [-4.246, 11.982, -15.175], [3.231, 7.004, -15.154], [-2.6, 5.38, -15.165], [-2.882, 3.492, -13.979], [2.015, 8.517, -13.994], [-4.562, 10.017, -13.981], [-5.394, 13.415, -13.897], [-3.726, 6.947, -13.87], [-0.923, 11.127, -13.699], [-0.15, 7.844, -13.598], [-5.899, 6.34, -13.556], [-6.769, 9.448, -13.63], [-1.897, 9.142, -13.577], [-0.274, 2.46, -13.554], [-2.851, 12.479, -13.459], [0.663, 4.527, -13.42], [-3.704, 15.801, -13.351], [-1.227, 5.711, -13.362], [-0.529, 13.008, -12.709], [-6.3, 11.291, -12.645], [1.214, 6.527, -12.654], [-5.548, 8.193, -12.278], [2.826, 8.228, -11.862], [-3.219, 8.39, -11.823], [-2.544, 4.3, -11.802], [-4.723, 12.689, -11.774], [-2.22, 12.569, -11.161], [-6.132, 10.038, -10.378], [-1.974, 2.08, -10.369], [-2.167, 6.44, -10.246], [-6.221, 6.782, -10.167], [2.177, 6.222, -10.176], [-2.187, 10.194, -10.032], [0.079, 10.308, -8.7], [0.078, 2.084, -8.707], [-0.014, 6.221, -8.693], [-4.179, 6.252, -8.538], [-4.276, 10.362, -8.494], [-4.117, 14.632, -8.513], [0.008, 12.426, -7.306], [-4.16, 8.291, -7.166], [-4.146, 12.493, -7.233], [-0.028, 0.082, -7.229], [0.007, 4.14, -7.316], [0.027, 8.283, -7.285], [-2.053, 12.451, -5.915], [-6.261, 8.315, -5.875], [-6.247, 12.483, -5.919], [2.063, 8.32, -5.894], [-2.067, 4.14, -5.942], [-2.041, 8.311, -5.902], [-2.078, 10.389, -4.298], [-6.233, 6.233, -4.298], [-6.233, 10.389, -4.298], [2.078, 6.233, -4.298], [2.078, 10.389, -4.298], [-2.078, 6.233, -4.298], [0.0, 10.389, -2.695], [-4.156, 6.233, -2.695], [-4.156, 10.389, -2.695], [-4.156, 14.545, -2.695], [0.0, 2.078, -2.695], [0.0, 6.233, -2.695], [0.0, 12.467, -1.348], [-4.156, 8.311, -1.348], [-4.156, 12.467, -1.348], [0.0, 0.0, -1.348], [0.0, 4.156, -1.348], [0.0, 8.311, -1.348], [-2.078, 12.467, 0.0], [-6.233, 8.311, 0.0], [-6.233, 12.467, 0.0], [2.078, 8.311, 0.0], [-2.078, 4.156, 0.0], [-2.078, 8.311, 0.0], [-2.078, 10.389, 1.603], [-6.233, 6.233, 1.603], [-6.233, 10.389, 1.603], [2.078, 6.233, 1.603], [2.078, 10.389, 1.603], [-2.078, 6.233, 1.603], [0.0, 10.389, 3.206], [-4.156, 6.233, 3.206], [-4.156, 10.389, 3.206], [-4.156, 14.545, 3.206], [0.0, 2.078, 3.206], [0.0, 6.233, 3.206], [0.0, 12.467, 4.554], [-4.156, 8.311, 4.554], [-4.156, 12.467, 4.554], [0.0, 0.0, 4.554], [0.0, 4.156, 4.554], [0.0, 8.311, 4.554], [-2.084, 12.477, 5.908], [-6.238, 8.3, 5.905], [-6.236, 12.458, 5.904], [2.082, 8.289, 5.906], [-2.07, 4.158, 5.899], [-2.079, 8.305, 5.905], [-2.054, 2.072, 7.482], [-2.103, 10.392, 7.494], [-6.245, 10.377, 7.502], [-2.05, 6.23, 7.514], [2.074, 6.213, 7.52], [-2.105, 14.548, 7.53], [0.007, 10.386, 9.044], [-4.147, 6.273, 9.091], [-4.18, 10.439, 9.127], [0.006, 2.013, 9.129], [0.02, 6.188, 9.155], [-4.183, 14.518, 9.172], [-0.025, 12.473, 10.359], [0.065, 8.333, 10.416], [-4.172, 8.357, 10.431], [0.033, 4.069, 10.484], [4.12, 8.272, 10.528], [-4.186, 12.466, 10.562], [-2.129, 4.028, 11.7], [-2.041, 8.434, 11.719], [-2.034, 12.436, 11.798], [-6.218, 8.259, 11.805], [2.043, 8.298, 11.924], [2.048, 4.119, 11.996], [-1.782, 6.224, 13.013], [-1.55, 10.396, 13.445], [-6.036, 6.167, 13.45], [1.334, 6.208, 13.505], [-6.369, 10.261, 13.534], [1.555, 10.415, 13.515], [-3.931, 13.31, 15.253], [-0.646, 5.731, 15.307], [-0.939, 3.461, 15.339], [-2.741, 6.444, 15.45], [-3.414, 9.832, 15.475], [3.249, 8.124, 15.465], [0.334, 1.662, 15.569], [-3.146, 15.385, 15.57], [-2.347, 11.811, 15.606], [-0.075, 10.689, 15.598], [-1.541, 8.461, 15.696], [1.118, 7.617, 15.734], [-5.543, 9.262, 15.782], [-4.889, 5.831, 15.785], [1.171, 4.064, 15.935], [-2.71, 4.423, 16.471], [2.158, 9.838, 16.484], [-4.604, 11.552, 16.577], [2.955, 6.069, 16.588], [-3.706, 7.934, 16.729], [-0.729, 12.286, 16.96], [0.093, 9.052, 16.996], [0.752, 5.866, 17.04], [-5.8, 7.418, 17.07], [-6.561, 10.657, 17.12], [-3.081, 13.494, 17.431], [-1.668, 6.644, 17.541], [-2.557, 10.076, 17.588], [-0.083, 0.001, 17.577], [-0.674, 3.342, 17.625], [0.66, 10.938, 18.279], [-4.305, 5.895, 18.312], [1.558, 7.61, 18.347], [-6.051, 12.605, 18.364], [-5.113, 9.29, 18.399], [-2.1, 4.762, 18.632], [-3.78, 11.603, 18.646], [-4.586, 14.71, 18.667], [-1.301, 1.483, 18.654], [-2.894, 8.149, 18.742], [0.027, 5.44, 19.03], [-0.746, 8.75, 18.978], [-1.594, 12.086, 18.964], [-6.603, 7.095, 19.046], [0.892, 2.022, 19.064], [-3.464, 4.397, 20.281], [-4.296, 7.706, 20.342], [-5.119, 11.086, 20.307], [2.358, 6.041, 20.324], [1.502, 9.395, 20.294], [0.419, 7.304, 20.29], [-0.435, 10.626, 20.26], [-5.399, 5.63, 20.28], [-6.228, 8.946, 20.332], [1.213, 3.958, 20.311], [-1.863, 6.696, 20.332], [-2.692, 9.988, 20.299], [-3.522, 13.31, 20.304], [3.935, 8.311, 20.353], [-1.032, 3.336, 20.328], [0.073, 5.449, 21.573], [-0.751, 8.765, 21.56], [-1.589, 12.074, 21.548], [-6.559, 7.08, 21.594], [0.914, 2.084, 21.594], [-2.052, 4.866, 21.867], [-2.872, 8.169, 21.918], [-3.707, 11.486, 21.902], [-4.531, 14.807, 21.903], [-1.225, 1.494, 21.885], [1.451, 7.599, 22.302], [0.613, 10.909, 22.276], [-4.376, 5.914, 22.305], [-5.178, 9.244, 22.321], [-6.076, 12.556, 22.326], [-1.514, 6.764, 23.148], [-2.358, 10.055, 23.134], [-3.162, 13.386, 23.145], [-8.19, 8.385, 23.135], [-0.705, 3.401, 23.084], [0.892, 5.706, 23.556], [0.037, 9.023, 23.557], [-0.778, 12.328, 23.539], [-5.746, 7.342, 23.585], [-6.587, 10.648, 23.581], [3.001, 6.258, 23.911], [2.149, 9.586, 23.906], [-2.827, 4.592, 23.864], [-3.639, 7.916, 23.943], [-4.492, 11.246, 23.913]]}, "structure_relaxed_in_r2scan": {"lattice_angstrom": [[4.156, 8.311, 0.0], [-8.311, 8.311, 0.0], [1.726, -5.535, 40.376]], "species": ["Ni", "Ni", "Ni", "Ni", "Ni", "Ni", "Ni", "Ni", "Ni", "Ni", "P", "P", "P", "P", "P", "Ni", "Ni", "Ni", "Ni", "Ni", "P", "P", "P", "P", "Ni", "Ni", "Ni", "P", "Ni", "Ni", "Ni", "Ni", "Ni", "Ni", "As", "As", "As", "As", "As", "In", "In", "In", "In", "In", "In", "As", "As", "As", "As", "As", "As", "Al", "Al", "Al", "Al", "Al", "Al", "As", "As", "As", "As", "As", "As", "In", "In", "In", "In", "In", "In", "As", "As", "As", "As", "As", "As", "Al", "Al", "Al", "Al", "Al", "Al", "As", "As", "As", "As", "As", "As", "In", "In", "In", "In", "In", "In", "As", "As", "As", "As", "As", "As", "Al", "Al", "Al", "Al", "Al", "Al", "As", "As", "As", "As", "As", "As", "In", "In", "In", "In", "In", "In", "As", "As", "As", "As", "As", "As", "Al", "Al", "Al", "Al", "Al", "Al", "As", "As", "As", "As", "As", "As", "In", "In", "In", "In", "In", "In", "P", "Ni", "P", "P", "P", "P", "Ni", "Ni", "Ni", "Ni", "Ni", "Ni", "Ni", "Ni", "Ni", "Ni", "Ni", "Ni", "Ni", "Ni", "P", "P", "P", "P", "P", "Ni", "Ni", "Ni", "Ni", "Ni", "Ni", "Ni", "Ni", "Ni", "Ni", "P", "P", "P", "P", "P", "Ni", "Ni", "Ni", "Ni", "Ni", "Ni", "Ni", "Ni", "Ni", "Ni", "P", "P", "P", "P", "P", "Ni", "Ni", "Ni", "Ni", "Ni", "Ni", "Ni", "Ni", "Ni", "Ni", "P", "P", "P", "P", "P", "Ni", "Ni", "Ni", "Ni", "Ni", "Ni", "Ni", "Ni", "Ni", "Ni", "P", "P", "P", "P", "P", "Ni", "Ni", "Ni", "Ni", "Ni"], "cartesian_positions_angstrom": [[-2.341, 10.78, -15.343], [1.788, 3.047, -15.378], [-0.707, 13.081, -15.339], [0.181, 0.717, -15.355], [0.966, 6.339, -15.307], [0.099, 9.716, -15.316], [-1.471, 7.345, -15.31], [-0.637, 4.162, -15.305], [-3.131, 14.177, -15.285], [-5.698, 8.033, -15.35], [-3.367, 8.663, -15.261], [-1.73, 2.03, -15.199], [-4.243, 11.951, -15.175], [3.219, 6.99, -15.144], [-2.586, 5.365, -15.15], [-2.884, 3.474, -13.985], [2.024, 8.523, -13.996], [-4.566, 9.992, -14.018], [-5.37, 13.399, -13.933], [-3.746, 6.909, -13.902], [-0.92, 11.088, -13.659], [-0.117, 7.818, -13.56], [-5.881, 6.285, -13.568], [-6.765, 9.401, -13.631], [-1.856, 9.103, -13.597], [-0.284, 2.429, -13.573], [-2.848, 12.485, -13.473], [0.691, 4.489, -13.406], [-3.679, 15.758, -13.346], [-1.187, 5.696, -13.365], [-0.531, 12.952, -12.664], [-6.274, 11.242, -12.676], [1.301, 6.512, -12.681], [-5.468, 8.177, -12.301], [2.857, 8.232, -11.854], [-3.155, 8.422, -11.786], [-2.535, 4.319, -11.807], [-4.804, 12.74, -11.751], [-2.28, 12.601, -11.156], [-6.111, 10.077, -10.394], [-1.978, 2.097, -10.398], [-2.175, 6.454, -10.25], [-6.205, 6.793, -10.181], [2.136, 6.244, -10.156], [-2.223, 10.23, -10.014], [0.064, 10.309, -8.716], [0.075, 2.088, -8.72], [-0.041, 6.224, -8.672], [-4.177, 6.256, -8.53], [-4.291, 10.382, -8.458], [-4.12, 14.662, -8.522], [-0.005, 12.422, -7.307], [-4.161, 8.296, -7.159], [-4.156, 12.523, -7.229], [-0.026, 0.092, -7.228], [-0.0, 4.137, -7.313], [0.023, 8.292, -7.277], [-2.063, 12.456, -5.91], [-6.263, 8.318, -5.864], [-6.256, 12.489, -5.909], [2.064, 8.323, -5.887], [-2.077, 4.138, -5.936], [-2.044, 8.314, -5.892], [-2.078, 10.389, -4.298], [-6.233, 6.233, -4.298], [-6.233, 10.389, -4.298], [2.078, 6.233, -4.298], [2.078, 10.389, -4.298], [-2.078, 6.233, -4.298], [0.0, 10.389, -2.695], [-4.156, 6.233, -2.695], [-4.156, 10.389, -2.695], [-4.156, 14.545, -2.695], [0.0, 2.078, -2.695], [0.0, 6.233, -2.695], [0.0, 12.467, -1.348], [-4.156, 8.311, -1.348], [-4.156, 12.467, -1.348], [0.0, 0.0, -1.348], [0.0, 4.156, -1.348], [0.0, 8.311, -1.348], [-2.078, 12.467, 0.0], [-6.233, 8.311, 0.0], [-6.233, 12.467, 0.0], [2.078, 8.311, 0.0], [-2.078, 4.156, 0.0], [-2.078, 8.311, 0.0], [-2.078, 10.389, 1.603], [-6.233, 6.233, 1.603], [-6.233, 10.389, 1.603], [2.078, 6.233, 1.603], [2.078, 10.389, 1.603], [-2.078, 6.233, 1.603], [0.0, 10.389, 3.206], [-4.156, 6.233, 3.206], [-4.156, 10.389, 3.206], [-4.156, 14.545, 3.206], [0.0, 2.078, 3.206], [0.0, 6.233, 3.206], [0.0, 12.467, 4.554], [-4.156, 8.311, 4.554], [-4.156, 12.467, 4.554], [0.0, 0.0, 4.554], [0.0, 4.156, 4.554], [0.0, 8.311, 4.554], [-2.084, 12.482, 5.908], [-6.239, 8.307, 5.906], [-6.237, 12.462, 5.906], [2.081, 8.298, 5.908], [-2.07, 4.163, 5.902], [-2.078, 8.31, 5.905], [-2.058, 2.078, 7.491], [-2.103, 10.397, 7.497], [-6.249, 10.383, 7.509], [-2.047, 6.236, 7.517], [2.073, 6.22, 7.523], [-2.108, 14.554, 7.532], [0.0, 10.393, 9.046], [-4.149, 6.286, 9.082], [-4.181, 10.449, 9.12], [0.001, 2.022, 9.133], [0.018, 6.198, 9.155], [-4.185, 14.533, 9.168], [-0.028, 12.49, 10.357], [0.051, 8.342, 10.43], [-4.173, 8.368, 10.429], [0.032, 4.079, 10.495], [4.109, 8.281, 10.544], [-4.187, 12.478, 10.558], [-2.136, 4.039, 11.703], [-2.058, 8.454, 11.73], [-2.031, 12.446, 11.789], [-6.216, 8.286, 11.818], [2.027, 8.341, 11.948], [2.05, 4.139, 12.008], [-1.781, 6.236, 13.016], [-1.576, 10.419, 13.472], [-6.1, 6.18, 13.448], [1.351, 6.245, 13.534], [-6.384, 10.281, 13.556], [1.545, 10.473, 13.567], [-3.903, 13.297, 15.254], [-0.632, 5.726, 15.31], [-0.9, 3.47, 15.328], [-2.733, 6.444, 15.45], [-3.415, 9.828, 15.458], [3.251, 8.118, 15.434], [0.345, 1.659, 15.587], [-3.136, 15.371, 15.567], [-2.341, 11.796, 15.629], [-0.084, 10.692, 15.603], [-1.549, 8.458, 15.698], [1.124, 7.599, 15.786], [-5.543, 9.27, 15.8], [-4.877, 5.802, 15.79], [1.227, 4.056, 15.928], [-2.696, 4.403, 16.421], [2.145, 9.84, 16.427], [-4.594, 11.553, 16.598], [2.967, 6.058, 16.578], [-3.718, 7.933, 16.725], [-0.737, 12.278, 16.984], [0.077, 9.053, 17.011], [0.751, 5.838, 17.048], [-5.81, 7.389, 17.078], [-6.558, 10.655, 17.141], [-3.056, 13.505, 17.445], [-1.682, 6.634, 17.538], [-2.521, 10.06, 17.585], [-0.064, -0.01, 17.558], [-0.667, 3.312, 17.61], [0.696, 10.95, 18.288], [-4.313, 5.903, 18.335], [1.579, 7.583, 18.377], [-6.052, 12.606, 18.373], [-5.108, 9.275, 18.413], [-2.105, 4.738, 18.604], [-3.771, 11.576, 18.645], [-4.599, 14.709, 18.661], [-1.298, 1.453, 18.631], [-2.897, 8.14, 18.732], [0.008, 5.422, 19.027], [-0.748, 8.739, 18.995], [-1.596, 12.085, 18.987], [-6.623, 7.09, 19.06], [0.885, 2.025, 19.077], [-3.481, 4.386, 20.262], [-4.313, 7.683, 20.322], [-5.146, 11.09, 20.294], [2.341, 6.02, 20.324], [1.486, 9.39, 20.272], [0.398, 7.282, 20.279], [-0.458, 10.61, 20.247], [-5.431, 5.618, 20.283], [-6.254, 8.933, 20.319], [1.182, 3.945, 20.304], [-1.889, 6.683, 20.325], [-2.719, 9.973, 20.294], [-3.542, 13.303, 20.319], [3.892, 8.297, 20.334], [-1.063, 3.324, 20.328], [0.072, 5.437, 21.559], [-0.747, 8.754, 21.546], [-1.594, 12.062, 21.541], [-6.562, 7.086, 21.588], [0.913, 2.081, 21.578], [-2.046, 4.851, 21.844], [-2.873, 8.155, 21.889], [-3.717, 11.485, 21.878], [-4.536, 14.821, 21.89], [-1.223, 1.498, 21.861], [1.479, 7.601, 22.253], [0.644, 10.923, 22.225], [-4.348, 5.924, 22.259], [-5.133, 9.271, 22.252], [-6.05, 12.573, 22.308], [-1.456, 6.776, 23.153], [-2.348, 10.047, 23.099], [-3.133, 13.391, 23.141], [-8.146, 8.41, 23.134], [-0.668, 3.396, 23.103], [0.882, 5.725, 23.544], [0.042, 9.027, 23.53], [-0.778, 12.336, 23.52], [-5.746, 7.36, 23.564], [-6.586, 10.648, 23.557], [2.998, 6.274, 23.889], [2.154, 9.578, 23.878], [-2.822, 4.594, 23.834], [-3.631, 7.912, 23.906], [-4.49, 11.236, 23.887]]}}], "notes_on_the_results": {"notes": ["the search could add or remove atoms at the chemical potentials given, as if from a reservoir, and the interface energy includes what that gained; had the two crystals been their only source, with pure elements left over or the alloy's proportions shifted, the same cells would give 1.08 J/m², or less if those elements reacted in turn", "along (001) this ordered alloy is a stack of pure planes, and the search tried only three of each face's four endings, so which parent compound's layer meets the contact, and a surplus of up to a plane, may come from that limit or from only a slight preference"]}, "run_times": ["structure search with the learned potential PET-MAD, 5 runs (142 to 231 atoms): 792 to 1,158 s each on 16 vCPUs (AMD EPYC, Intel Xeon).", "r²SCAN relaxation in our DFT code, 3 runs (142 to 208 atoms): 205 to 630 s each on 16 vCPUs (AMD EPYC, Intel Xeon).", "r²SCAN single point in our DFT code (208 atoms): 904 s on 60 vCPUs (AMD EPYC).", "r²SCAN single point in our DFT code, 2 runs (142 to 156 atoms): 143 to 368 s each on 16 vCPUs (AMD EPYC, Intel Xeon).", "r²SCAN relaxation in our DFT code (231 atoms): 209 s on 60 vCPUs (AMD EPYC).", "r²SCAN single point in our DFT code (231 atoms): 270 s on 60 vCPUs (Intel Xeon)."]}